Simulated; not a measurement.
{"subject": "Diffusion of one B adatom on bare monoclinic ZrO₂(-111)", "series": ["Adatoms on bare monoclinic ZrO₂(-111), in which the adatom changes", "B adatoms on bare faces of compounds and semiconductors, in which the substrate changes"], "substrate": "The cell has Zr₃₆O₇₂ and one adatom, in 11.97 × 12.18 Å at 114°, and is 24.3 Å high. The slab was cut from the bulk crystal, with 3 trilayers, of which the lowest is held. Its back is bare. Its lattice constants are r²SCAN+rVV10's. The clean slab was relaxed in each semilocal method, also from one random shake, which found nothing lower by over 0.02 eV.", "method": {"r²SCAN+rVV10": "Plane-wave PAW in the DFT code, with a cutoff of 570 eV (the middle of a smooth one), 2 × 2 k-points centred on Γ, Gaussian smearing of 0.01 eV extrapolated to zero, and a dipole correction. Spin is collinear, with a free moment. Each site and saddle is converged to 0.03 eV/Å on DFT's own forces, and each saddle's DFT curvature along its path is negative or nearly zero, unless a doubt says otherwise. Forces had an SCF tolerance of 1e-6 eV an atom, which is looser than the default. Each energy had the default, and the program's search for lower electronic states.", "rev-vdW-DF2": "Converged in the same way in the same cell, with a cutoff of 510 eV. r²SCAN+rVV10's points didn't give its barriers, so it had a search of its own, from those paths.", "PBEsol": "Converged in the same way in the same cell, with a cutoff of 510 eV. Its points began at r²SCAN+rVV10's, and it had no search of its own for other sites or paths.", "HSE06+D3(BJ)": "Single points on r²SCAN+rVV10's structures, at 510 eV, with the search for lower electronic states. D3 has its published weights, under which its coefficients can jump along a path, so the barriers are HSE06's without it. Only each route's highest saddle was repeated.", "search": "The learned potential PET-MAD-S v1.6.0, corrected to this case's 393 r²SCAN+rVV10 points, proposed the structures. From 30 unlike places it found 15 sites and traced 27 paths between sites. Exchange with the surface's atoms isn't covered. Every energy here is DFT's, but which sites a saddle joins, and the stability of each point in other directions, rest on that corrected potential. Further rounds let routes stop at minima beneath the surface that lie above the lowest site, but DFT converged no lower route, so the sites and routes are the earlier rounds'.", "left_out": "The energies have no zero-point or thermal part, and no spin–orbit coupling. The cell is neutral, and the surface has no defects but those named."}, "known_errors": ["Against 87 measured barriers on flat faces, mostly of metals, r²SCAN+rVV10's median error is 26% (0.08 eV), more often too high than too low, which misses our mark of 20%. Between cases that share an adatom or a substrate and differ by over 0.1 eV, it has the right order in 169 of 186 pairs, with a mean error of 47% of the mean difference. The measurements have errors too, and those of different laboratories sometimes differ severalfold. Only 9 of them aren't on metals (Ge(001), Si(001), TiO2(110), graphene), and there the median error is 31% (0.09 eV), or 26% in PBEsol.", "Against 26 measured adsorption energies of metal atoms, nearly all on metals, r²SCAN+rVV10's median error is 26% (0.53 eV; always guessing the measured median gives 15%), and it binds too strongly in 21. That misses our mark of 10%.", "A harder search from other starts, begun on another potential, was made for 19 random cases of this sort (4 slower ones, on the less symmetric faces above all, had not ended, and may do worse). It changed 1 of 18 barriers by over 0.03 eV (+0.12 eV), and 3 more had a value in only one of the searches. Rearranged structures are only met by chance, and it met one over 0.1 eV below the usual search's lowest in 4 of those cases. In one its lowest site was 0.1 eV (3%) lower.", "Thicker or wider slabs of this sort weren't tried with an adatom."], "meanings": "An adsorption energy is from the clean slab and the free atom, and is negative where the atom binds. A barrier for hopping is the highest saddle on the lowest route that was found from the adatom's lowest site to a copy of it, less that site's energy. A structure counts as rearranged, and not as a site, if an atom of the slab has left its place, or if the adatom lies over 2 Å below where it would touch the slab from above (by covalent radii).", "doubts": ["Some of these results are doubtful; see the notes after them."], "energies_eV": {"barrier for hopping, in the easiest direction": {"r²SCAN+rVV10": 1.53, "rev-vdW-DF2": 1.72, "PBEsol": 1.717, "HSE06": 1.647}, "barrier for hopping, in any other direction": {"r²SCAN+rVV10": 1.964, "rev-vdW-DF2": 1.821, "PBEsol": 2.056, "HSE06": 2.165}, "adsorption energy": {"r²SCAN+rVV10": -4.172, "rev-vdW-DF2": -4.166, "PBEsol": -4.747, "HSE06+D3(BJ)": -4.293}, "adsorption energy in the rearranged structure": {"r²SCAN+rVV10": -4.286}}, "agreement_between_methods": ["The barrier for hopping spans 0.190 eV among these 4 methods, or 11% of their mean size.", "The adsorption energy spans 0.581 eV among these 4 methods, or 13% of their mean size.", "They agree on the sign of each energy that more than one of them gives."], "routes_in_r²SCAN+rVV10": {"barrier for hopping, in the easiest direction": "On the corrected potential the route has 5 moves, of 2.4, 1.4, 1.0, 3.8 and 1.9 Å, and advances by (0.7, 7.4) Å.", "barrier for hopping, in any other direction": "On the corrected potential the route has 9 moves, of 2.4, 1.4, 1.1, 0.8, 0.4, 3.2, 1.7, 1.4 and 2.4 Å, and advances by (5.7, -3.7) Å."}, "sites_and_saddles_in_r²SCAN+rVV10": {"lowest site": {"nearest_neighbours_A": "1 O at 1.44, 1 O at 1.45, 1 Zr at 2.42, 1 Zr at 2.49", "height_over_the_clean_slab's_outermost_atom_A": 0.01, "most_displaced_atom_of_the_slab": "O, by 1.11 Å, with its neighbours 1 B at 1.44, 1 Zr at 2.15, 1 Zr at 2.25 Å", "adatom's_Bader_charge_e": 0.9, "adatom's_Hirshfeld_moment_muB": 0.16, "cell's_moment_muB": 1.0, "highest_filled_and_lowest_empty_level_at_the_sampled_k_points_from_the_vacuum_eV": {"r²SCAN+rVV10": [-3.4, -2.96], "HSE06+D3(BJ)": [-3.48, -2.59]}, "atoms_around_the_adatom_A": "B 0.00 0.00 0.00; O -1.08 0.94 0.12; O 1.26 0.73 0.05; Zr -0.11 -2.15 -1.11; Zr 0.36 2.25 -1.01; O 1.93 -1.44 -1.31; Zr -2.63 0.57 -1.33; O -2.19 -1.49 -1.78; O 1.47 1.34 -2.50; O -1.40 2.15 -2.19; Zr 3.07 0.20 -1.56; O -0.11 -2.31 -3.17; O -1.37 -3.67 -0.39; O 1.17 -3.80 -0.86; O -0.70 4.04 -0.49; O 1.81 3.70 -0.80"}, "saddle of the hop in the easiest direction": {"energy_over_the_lowest_site_eV": 1.53, "nearest_neighbours_A": "1 O at 1.45, 1 O at 1.73, 1 Zr at 2.23, 1 Zr at 2.47", "height_over_the_clean_slab's_outermost_atom_A": 0.08, "most_displaced_atom_of_the_slab": "Zr, by 0.27 Å", "adatom's_Bader_charge_e": 0.55, "adatom's_Hirshfeld_moment_muB": 0.42, "cell's_moment_muB": 1.0, "highest_filled_and_lowest_empty_level_at_the_sampled_k_points_from_the_vacuum_eV": {"r²SCAN+rVV10": [-4.84, -3.33], "HSE06+D3(BJ)": [-5.17, -3.07]}, "adatom's_rough_share_of_the_motion_along_the_path": 0.65, "atoms_around_the_adatom_A": "B 0.00 0.00 0.00; O -0.60 -0.97 -0.90; O 0.12 1.22 -1.22; Zr 1.58 -0.57 -1.46; Zr -1.99 0.81 -1.21; O -3.07 -0.83 -0.57; Zr -1.91 -2.75 -0.98; O 2.59 1.07 -2.19; Zr 1.39 2.95 -1.48; O -0.38 -3.61 -0.09; O 3.43 -0.99 -0.68; O -1.84 0.35 -3.21; O 1.80 -2.57 -2.00; O 0.28 3.75 -0.07; O 0.93 -0.61 -3.60; O -2.51 2.83 -0.61"}, "saddle of the hop in another direction": {"energy_over_the_lowest_site_eV": 1.964, "nearest_neighbours_A": "1 O at 1.38, 1 O at 1.92, 1 Zr at 2.64, 1 Zr at 2.65", "height_over_the_clean_slab's_outermost_atom_A": 0.57, "most_displaced_atom_of_the_slab": "O, by 0.53 Å", "adatom's_Bader_charge_e": 0.74, "adatom's_Hirshfeld_moment_muB": 0.26, "cell's_moment_muB": 1.0, "highest_filled_and_lowest_empty_level_at_the_sampled_k_points_from_the_vacuum_eV": {"r²SCAN+rVV10": [-3.51, -2.97], "HSE06+D3(BJ)": [-3.63, -2.61]}, "adatom's_rough_share_of_the_motion_along_the_path": 0.54, "atoms_around_the_adatom_A": "B 0.00 0.00 0.00; O 0.53 -1.10 -0.64; O -1.82 -0.15 -0.57; Zr -0.99 -1.08 -2.20; Zr 2.04 0.50 -1.62; O 0.06 0.88 -2.57; O 1.61 2.61 -1.22; Zr -0.34 2.87 -1.96; O -2.30 2.34 -1.52; O 3.22 -1.30 -1.37; Zr -3.55 0.67 -1.44; O -2.21 -2.67 -1.83; O 0.21 -2.88 -2.70; Zr 2.11 -3.10 -1.43; O -2.68 -0.08 -3.07"}, "other site 1": {"energy_over_the_lowest_site_eV": 0.396, "nearest_neighbours_A": "1 O at 1.43, 1 O at 1.52, 1 Zr at 2.36, 1 Zr at 2.49", "height_over_the_clean_slab's_outermost_atom_A": -0.17, "most_displaced_atom_of_the_slab": "O, by 0.59 Å", "adatom's_Bader_charge_e": 0.84, "adatom's_Hirshfeld_moment_muB": 0.21, "cell's_moment_muB": 1.0, "highest_filled_and_lowest_empty_level_at_the_sampled_k_points_from_the_vacuum_eV": {"r²SCAN+rVV10": [-4.17, -3.2]}, "atoms_around_the_adatom_A": "B 0.00 0.00 0.00; O 0.25 1.40 0.12; O 0.13 -0.36 -1.47; Zr -1.85 -1.16 -0.89; Zr 1.66 1.15 -1.46; O -2.46 1.12 -0.33; Zr 1.37 -2.28 -1.19; O -0.56 -2.85 -0.86; Zr -1.23 2.84 -0.80; O -0.14 2.26 -2.35; O 2.64 -0.73 -1.98; O 3.38 1.11 -0.31; O -1.79 -1.49 -2.99; O -3.03 -2.74 -0.21"}, "rearranged structure": {"energy_over_the_lowest_site_eV": -0.114, "nearest_neighbours_A": "1 O at 1.39, 1 O at 1.45, 1 Zr at 2.43, 1 Zr at 2.48", "height_over_the_clean_slab's_outermost_atom_A": -0.06, "most_displaced_atom_of_the_slab": "O, by 1.60 Å, with its neighbours 1 B at 1.39, 1 Zr at 2.14, 1 O at 2.34, 1 Zr at 2.40 Å", "adatom's_Bader_charge_e": 0.94, "adatom's_Hirshfeld_moment_muB": 0.15, "cell's_moment_muB": 1.0, "highest_filled_and_lowest_empty_level_at_the_sampled_k_points_from_the_vacuum_eV": {"r²SCAN+rVV10": [-4.04, -3.22]}, "atoms_around_the_adatom_A": "B 0.00 0.00 0.00; O 1.25 -0.60 0.12; O 0.13 1.45 0.00; Zr -1.93 -1.06 -1.04; Zr 1.62 1.14 -1.49; O -2.54 1.16 -0.45; Zr 1.37 -2.21 -1.28; O -0.58 -2.71 -0.97; Zr -1.28 2.87 -0.91; O -0.21 2.22 -2.44; O 2.60 -0.67 -2.12; O 3.38 1.16 -0.42; O -1.77 -1.35 -3.08; O -3.06 -2.64 -0.34"}}, "in_the_other_searches": {"rev-vdW-DF2": {"lowest site": {"nearest_neighbours_A": "2 O at 1.44, 1 Zr at 2.44, 1 Zr at 2.51", "size_of_the_adatom's_moment_muB": 0.1}, "saddle of the easiest hop": {"nearest_neighbours_A": "1 O at 1.45, 1 O at 1.82, 1 Zr at 2.27, 1 Zr at 2.49", "size_of_the_adatom's_moment_muB": 0.4}}}, "clean_surface": {"band_edges_on_a_Γ_centred_2x2_mesh_from_the_vacuum_eV": {"r²SCAN+rVV10": [-6.85, -2.73], "HSE06+D3(BJ)": [-7.54, -2.34]}, "the_same_at_the_k_points_of_the_adatom's_runs,_which_can_miss_the_edges": {"r²SCAN+rVV10": [-6.85, -2.73], "HSE06+D3(BJ)": [-7.54, -2.34]}}, "free_atom": {"moment_muB": {"r²SCAN+rVV10": 1.0, "rev-vdW-DF2": 1.0, "PBEsol": 1.0, "HSE06+D3(BJ)": 1.0}}, "notes_on_the_results": {"doubts": ["The search in r²SCAN+rVV10 ended with a site or path that DFT hadn't converged and that might change a barrier.", "r²SCAN+rVV10 converged on a lower minimum than the one given, which the search's last paths don't include, so it may have missed a lower site.", "The search met a structure in which the atom has gone beneath the surface, or displaced or reacted with its atoms, and which is 0.11 eV lower in r²SCAN+rVV10 and 0.04 eV lower in rev-vdW-DF2. So any barriers are those of a metastable adatom, and the barrier to that structure, which wasn't calculated, may be lower.", "In r²SCAN+rVV10 a path between sites that is lower than the hop leads down into a rearranged structure, on the corrected potential. It wasn't counted as a hop, so the atom may well sink or react before it hops, and no rates are given."]}, "run_times": ["r²SCAN+rVV10 relaxation of a clean slab (108 atoms): 218 s on 16 vCPUs (AMD EPYC).", "search for sites and paths on the learned potential PET-MAD-S v1.6.0 (109 atoms): 4,731 s on 8 vCPUs (AMD EPYC).", "r²SCAN+rVV10 single points that steer the search in the DFT code, 43 runs (109 atoms): 62 to 514 s each on 16 vCPUs (AMD EPYC, Intel Xeon).", "search for sites and paths on the learned potential PET-MAD-S v1.6.0, corrected to the DFT points so far, 18 runs (109 atoms): 6,514 to 15,332 s each on 8 vCPUs (AMD EPYC, Intel Xeon).", "r²SCAN+rVV10 points that settle a minimum, and its search for lower states, in the DFT code, 11 runs (109 atoms): 587 to 4,447 s each on 16 vCPUs (AMD EPYC, Intel Xeon).", "r²SCAN+rVV10 points that settle a saddle, and its search for lower states, in the DFT code, 18 runs (109 atoms): 332 to 3,149 s each on 16 vCPUs (AMD EPYC, Intel Xeon).", "search for sites and paths on the learned potential PET-MAD-S v1.6.0, corrected to the DFT points so far, 3 runs (109 atoms): 20,124 to 22,048 s each on 16 vCPUs (AMD EPYC).", "r²SCAN+rVV10 single points that steer the search in the DFT code, 17 runs (109 atoms): 13 to 25 s each on one H100.", "r²SCAN+rVV10 points that settle a minimum, and its search for lower states, in the DFT code, 5 runs (109 atoms): 64 to 316 s each on one H100.", "r²SCAN+rVV10 points that settle a saddle, and its search for lower states, in the DFT code, 4 runs (109 atoms): 74 to 203 s each on one H100.", "r²SCAN+rVV10 single point of a clean slab, with the search for lower states, in the DFT code (108 atoms): 150 s on 16 vCPUs (AMD EPYC).", "r²SCAN+rVV10 states of a free atom in the DFT code (1 atoms): 679 s on 8 vCPUs (AMD EPYC).", "r²SCAN+rVV10 single point of a clean slab, for its band edges, in the DFT code (108 atoms): 8 s on one H200.", "r²SCAN+rVV10 single points for the adatom's vibrations in the DFT code, 3 runs (109 atoms): 407 to 925 s each on 16 vCPUs (AMD EPYC, Intel Xeon).", "rev-vdW-DF2 relaxation of a clean slab, 2 runs (108 atoms): 67 to 206 s each on 16 vCPUs (AMD EPYC).", "rev-vdW-DF2 single point of a clean slab, with the search for lower states, in the DFT code (108 atoms): 173 s on 16 vCPUs (AMD EPYC).", "rev-vdW-DF2 states of a free atom in the DFT code (1 atoms): 154 s on 8 vCPUs (AMD EPYC 9755).", "rev-vdW-DF2 points that settle a saddle, and its search for lower states, in the DFT code, 12 runs (109 atoms): 174 to 943 s each on 16 vCPUs (AMD EPYC, Intel Xeon).", "rev-vdW-DF2 points that settle a minimum, and its search for lower states, in the DFT code, 2 runs (109 atoms): 308 to 976 s each on 16 vCPUs (AMD EPYC, Intel Xeon).", "rev-vdW-DF2 single points that steer the search in the DFT code, 22 runs (109 atoms): 51 to 231 s each on 16 vCPUs (AMD EPYC, Intel Xeon).", "PBEsol relaxation of a clean slab, 2 runs (108 atoms): 64 to 181 s each on 16 vCPUs (AMD EPYC).", "PBEsol single point of a clean slab, with the search for lower states, in the DFT code (108 atoms): 227 s on 16 vCPUs (Intel Xeon).", "PBEsol states of a free atom in the DFT code (1 atoms): 92 s on 8 vCPUs (AMD EPYC).", "PBEsol points that settle a saddle, and its search for lower states, in the DFT code, 3 runs (109 atoms): 447 to 654 s each on 16 vCPUs (AMD EPYC).", "PBEsol points that settle a minimum, and its search for lower states, in the DFT code (109 atoms): 787 s on 16 vCPUs (Intel Xeon).", "HSE06+D3(BJ) single point of a clean slab, with the search for lower states, in the DFT code (108 atoms): 49 s on one H200.", "HSE06+D3(BJ) states of a free atom in the DFT code (1 atoms): 229 s on 8 vCPUs (Intel Xeon).", "HSE06+D3(BJ) single point of a clean slab, for its band edges, in the DFT code (108 atoms): 12 s on one H200.", "HSE06+D3(BJ) single points, with the search for lower states, in the DFT code (109 atoms): 171 s on one H100."]}